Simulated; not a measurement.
{"material": "HfO2 with uncompensated vacancies on 3.12% of the O sites, as a (111) film at -2% biaxial strain", "series": ["HfO2 with n uncompensated anion vacancies, in a cell of 32 formula units, as a (111) film at -2% strain: the number n changes", "Fluorite oxides with 2 uncompensated anion vacancies, in a cell of 32 formula units, as a (111) film at -2% strain: the host changes", "HfO2 with 2 uncompensated anion vacancies, in a cell of 32 formula units, as a (111) film: the strain changes"], "method": "Plane-wave PAW DFT in our DFT code, with static nuclei, in a neutral periodic cell of 32 formula units, Hf32O62. Structures were searched with the learned potential PET-MAD, which also proposed the steps, and relaxed on r²SCAN+rVV10's forces at the k-point (¼, ¼, ¼). Values in r²SCAN, PBEsol and LDA are each relaxed again in that functional, on its own lattice, and HSE06's are single points on the r²SCAN+rVV10 structures. Energies, gaps and charges are taken on four k-points that include Γ, after a search for lower electronic states, which also tries spin in the main method, and in the others if the gap is narrow. A gap is between the last filled and the first empty level there, a defect's included. The smooth cutoff is centred at 570 eV, or 510 eV in HSE06. The film is a bulk cell with no surfaces, whose plane is held at this strain from the same composition's stress-free polar phase (positive is tensile). It can stretch and shear out of that plane. The polar phase's long axis is a, its polar and spacer layers alternate along b, and its polar axis is c. Space groups are those of the pure oxides. Each phase was tested for a plateau by relaxing its atoms further, towards 0.001 eV/Å, and then its cell if they moved, and any fall of over 0.5 meV per formula unit was kept. Coordinations are Hoppe's effective ones, with their weighted bond lengths. Uncompensated vacancies were put in one at a time, and r²SCAN+rVV10 tried each on every distinct site of each stress-free phase. The search for the tetragonal phase leans against forms in which Hf and Zr lose their eighth bond, and of two searches for a sevenfold phase, one that keeps it whole is preferred to one that half collapses. Each rival phase is clamped to the same plane, in the lowest of the orientations that fit it best. The polar phase has the film's named orientation, and is listed again in its own lowest one, which is the fair match for its rivals. Lattices are in the first one's axes. The orientations that are tried follow the pure phase's shape and symmetry, so with dopants or vacancies an untried one can lie lower. The other methods keep the main one's orientations, which needn't be their lowest, as the functionals differ in how far they favour a denser one. A phase that wasn't found may last in an orientation that fits less well. Two cells' levels are lined up by the mean electrostatic potential at their O atoms. There is no vibrational, surface or interface energy.", "known_errors": ["The checks against measurements give mean differences, for r²SCAN+rVV10 unless another method is named. Our marks were set beforehand. A value's is in brackets, and changes between compositions or stresses have to be within 50% of their size, with 80% going the right way.", "The polar phase's lattice constants, against measured ones of HfO2 with Ce, Y or Zr and of ZrO2: 0.6% off on 16 values (mark 1%). This met our marks.", "The HSE06 gap, against a film of Hf0.5Zr0.5O2: 6% too high on 1 value (mark 10%). This met our marks.", "The tetragonal phase's energy over the monoclinic's at 0 K, against the heats of that change in hot HfO2 and ZrO2: 28% too high on 2 values (mark 30%); the change is 98% off. This missed our marks.", "Whether the dopants with which one lab found a high remanent polarisation (Y, La, Sr, Ba, Nd, Sm and Er) favour polar over monoclinic HfO2, at 6.25%, more than those with a low one (Al, Ga, In, Mg, Co and Ni): 42 of 42 pairs go the right way. This met our marks. The order within either group wasn't tested.", "Which way HfO2's phases move with more Y, Sr, Ba, Mg or Ce, against experiment: 5 of 6 go the right way. This met our marks. The wrong one is Mg's.", "Other dopants weren't checked, nor the effects of vacancies or strain.", "VASP's r²SCAN+rVV10 differs by 6% on 23 energies (of 36 meV per formula unit on average).", "In undoped crystals, on 33 energies (of 47 meV per formula unit on average), the differences from the RPA are 6% for r²SCAN+rVV10, 33% for r²SCAN, 13% for PBEsol, 35% for LDA and 50% for HSE06.", "A doped cell's stress-free phases are searched twice, the second time harder. So a lower form may remain.", "Another quasi-random arrangement of the dopants changed 84 energies between phases by 24% on average, and 28 meV per formula unit at most."], "doubts": ["Some of these results are doubtful; see the notes after them."], "phases": {"polar orthorhombic (Pca2₁)": {"search": "PET-MAD relaxed 1 start, of which 1 kept this phase, and r²SCAN+rVV10 refined 2.", "lowest_sites_found": [{"what": "anion vacancy", "bonded_sites": ["Hf", "Hf", "Hf", "Hf"], "nearest_vacancy_A": 2.6}, {"what": "anion vacancy", "bonded_sites": ["Hf", "Hf", "Hf", "Hf"], "nearest_vacancy_A": 2.6}]}, "monoclinic (P2₁/c)": {"search": "PET-MAD relaxed 2 starts, of which 2 kept this phase, and r²SCAN+rVV10 refined 3.", "lowest_sites_found": [{"what": "anion vacancy", "bonded_sites": ["Hf", "Hf", "Hf", "Hf"], "nearest_vacancy_A": 4.0}, {"what": "anion vacancy", "bonded_sites": ["Hf", "Hf", "Hf"], "nearest_vacancy_A": 4.0}]}, "antipolar orthorhombic (Pbca)": {"search": "PET-MAD relaxed 3 starts, of which 3 kept this phase, and r²SCAN+rVV10 refined 3.", "lowest_sites_found": [{"what": "anion vacancy", "bonded_sites": ["Hf", "Hf", "Hf", "Hf"], "nearest_vacancy_A": 2.6}, {"what": "anion vacancy", "bonded_sites": ["Hf", "Hf", "Hf", "Hf"], "nearest_vacancy_A": 2.6}]}, "tetragonal (P4₂/nmc)": {"search": "PET-MAD relaxed 3 starts, of which 3 kept this phase, and r²SCAN+rVV10 refined 4.", "lowest_sites_found": [{"what": "anion vacancy", "bonded_sites": ["Hf", "Hf", "Hf", "Hf"], "nearest_vacancy_A": 2.6}, {"what": "anion vacancy", "bonded_sites": ["Hf", "Hf", "Hf", "Hf"], "nearest_vacancy_A": 2.6}]}, "non-polar orthorhombic (Pbcn)": {"search": "PET-MAD relaxed 2 starts, of which 0 kept this phase, and r²SCAN+rVV10 refined 1.", "not_found": "In r²SCAN+rVV10 it relaxed to a structure nearer to the monoclinic phase. It ended 0.18 Å rms from the pure monoclinic phase, with 0 atoms over 0.7 Å from its sites, and 33% of the way to the tetragonal phase. That end lies at +16.8 meV per formula unit from the polar phase."}, "best-oriented polar": {"search": "PET-MAD relaxed 3 starts, of which 3 kept this phase, and r²SCAN+rVV10 refined 3."}}, "notes_on_the_results": {"doubts": ["The cell that is listed as the monoclinic phase is strongly distorted, and lies 34% of the way to the tetragonal phase.", "The cell that is listed as tetragonal is so only on average. It has distorted with the cell's own period, and only 0% of the Hf and Zr that could have eight bonds keep them. An undistorted tetragonal phase would lie higher."]}, "run_times": ["one phase's search with PET-MAD, and its r²SCAN+rVV10 relaxations in our DFT code, 5 runs (96 atoms): 79 to 106 s each on 4 vCPUs (AMD EPYC).", "r²SCAN+rVV10 single points in our DFT code with a vacancy on each distinct site, and relaxations with steps from PET-MAD, 10 runs (94 to 95 atoms): 185 to 2,842 s each on 4 vCPUs (AMD EPYC).", "tighter r²SCAN+rVV10 relaxations of the phases in our DFT code, 6 runs (94 atoms): 63 to 177 s each on 8 vCPUs (AMD EPYC, Intel Xeon).", "one phase's r²SCAN+rVV10 relaxations in our DFT code as a clamped film, with starts and steps from PET-MAD, 6 runs (94 atoms): 388 to 2,887 s each on 8 vCPUs (AMD EPYC, Intel Xeon).", "r²SCAN+rVV10 single points in our DFT code, with a search for lower electronic states and Bader charges (94 atoms): 7,322 s on 8 vCPUs (Intel Xeon).", "the phases, bands and saddle relaxed again in r²SCAN, in our DFT code, with steps from PET-MAD (94 atoms): 7,756 s on 8 vCPUs (Intel Xeon).", "tighter r²SCAN relaxations of the phases in our DFT code (94 atoms): 466 s on 8 vCPUs (Intel Xeon).", "r²SCAN single points in our DFT code, with a search for lower electronic states (94 atoms): 1,518 s on 8 vCPUs (Intel Xeon).", "the phases, bands and saddle relaxed again in PBEsol, in our DFT code, with steps from PET-MAD (94 atoms): 1,656 s on 8 vCPUs (Intel Xeon).", "tighter PBEsol relaxations of the phases in our DFT code (94 atoms): 249 s on 8 vCPUs (Intel Xeon).", "PBEsol single points in our DFT code, with a search for lower electronic states (94 atoms): 262 s on 8 vCPUs (Intel Xeon).", "the phases, bands and saddle relaxed again in LDA, in our DFT code, with steps from PET-MAD (94 atoms): 2,231 s on 8 vCPUs (AMD EPYC).", "tighter LDA relaxations of the phases in our DFT code (94 atoms): 364 s on 8 vCPUs (AMD EPYC).", "LDA single points in our DFT code, with a search for lower electronic states (94 atoms): 595 s on 8 vCPUs (Intel Xeon).", "HSE06 single points in our DFT code, with a search for lower electronic states (94 atoms): 12,105 s on 16 vCPUs (Intel Xeon Platinum 8488C)."]}